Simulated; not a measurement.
{"formula": "AgFeBrCl3", "space_group": "P1", "property": "altermagnetism and spin splitting", "method": {"name": "r²SCAN+U+rVV10 (U = 2.5 eV on Fe)", "program": "dft", "known_error": "Its classing of a given order agreed with a second analysis for all 137 antiferromagnets in our tests, so it is as sure as the calculated order and structure."}, "notes": ["These values belong to the calculated collinear order, which may well not be the real one, and another order would have others.", "The remaining notes are on the crystal's structure and ground state.", "In our tests on five chlorides and bromides, the gap in r²SCAN with a U was up to 1.5 eV too narrow.", "r²SCAN+U+rVV10 can choose the wrong magnetic order, or give one to a crystal that really has none."], "values": {"is_altermagnet": false, "largest_spin_moment_within_a_sphere_μB": 3.86}, "structure": {"cell": {"a": 5.576, "b": 5.566, "c": 6.545, "alpha": 113.77, "beta": 113.99, "gamma": 92.06}, "sites": [["Ag", "1a", 0, 0, 0], ["Fe", "1a", 0.7529, 0.2416, 0.5026], ["Br", "1a", 0.1546, 0.5872, 0.7472], ["Cl", "1a", 0.4348, 0.3815, 0.272], ["Cl", "1a", 0.6137, 0.1479, 0.7411], ["Cl", "1a", 0.8494, 0.8779, 0.2747]], "relaxed_in": "r²SCAN+U+rVV10 (U = 2.5 eV on Fe)", "starting_structure": "a calculated one from the Open Quantum Materials Database"}, "ground_state": {"method": "r²SCAN+U+rVV10", "program": "dft", "energy_above_hull_meV_per_atom": 59, "magnetic_order": "antiferromagnetic"}, "notes_on_the_results": {"notes": ["In the calculated order, spins are opposed in half of the Fe–Fe pairs at 5.57 Å and in none at 6.54 Å. The real crystal's pattern can be another.", "It isn't an altermagnet, since a translation takes one spin's atoms to the other's, which makes the two spins' bands the same at every k-point. None of the orders that were searched is one."]}}